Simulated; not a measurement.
{"formula": "KPb2Br5", "space_group": "P2_1/c", "property": "spin–orbit splittings at the band edges", "method": {"name": "r²SCAN with spin–orbit coupling", "program": "dft", "known_error": "In our tests on 11 semiconductors with no atom heavier than tellurium, r²SCAN's split-off energies were typically 5% under the measured ones (in Carrier and Wei, arXiv:cond-mat/0403409), while its gaps are usually too narrow, and its spin splittings have had only one test against measurement (Sakano et al., arXiv:1205.3005)."}, "notes": ["The bands, and so the gap, were made self-consistent with spin–orbit coupling, with no atom moved.", "The crystal has an inversion, which with time reversal keeps every level twofold, so no band's spins are split.", "Coordinates of k are in the reciprocal axes of the conventional cell.", "The remaining notes are on the crystal's structure and ground state.", "Without spin–orbit coupling, the gap in r²SCAN+rVV10 of a halide of Tl or Pb is typically about 10% too narrow.", "With spin–orbit coupling a gap in r²SCAN+rVV10 is usually too narrow, so it needn't be nearer the real one than the gap without."], "caution": "The crystal's structure or ground state is in some doubt; see the notes after the results.", "values": {"r²SCAN_gap_without_the_coupling_eV": 3.48, "r²SCAN_gap_with_the_coupling_eV": 2.83, "valence_top_at": "near k = (0.25, 0, 0.08)", "conduction_bottom_at": "near k = (0.08, 0.29, 0.46)", "valence_spin_splitting_meV": 0, "valence_spin_splitting_coefficient_α_eV_Å": 0, "conduction_spin_splitting_meV": 0, "conduction_spin_splitting_coefficient_α_eV_Å": 0}, "measured": ["Measured: band gap 4.12 eV (monoclinic).", "Measured: optical gap 3.46 eV (monoclinic, optical absorption edge)."], "structure": {"cell": {"a": 9.214, "b": 8.318, "c": 13.005, "beta": 90.01}, "sites": [["K", "4e", 0.0078, 0.0516, 0.3289], ["Pb", "4e", 0.2446, 0.5717, 0.4937], ["Pb", "4e", 0.4892, -0.0082, 0.6766], ["Br", "4e", 0.043, 0.1803, 0.083], ["Br", "4e", 0.267, 0.1548, 0.8122], ["Br", "4e", 0.2632, 0.6885, 0.7211], ["Br", "4e", 0.2749, 0.5376, 0.9981], ["Br", "4e", 0.4569, 0.1657, 0.0979]], "relaxed_in": "r²SCAN+rVV10", "starting_structure": "a calculated one from the Materials Project"}, "ground_state": {"method": "r²SCAN+rVV10", "program": "dft", "energy_above_hull_meV_per_atom": 0, "magnetic_order": "none"}, "notes_on_the_results": {"notes": ["Without the coupling, neither edge is a threefold level that lies clear of the other bands, so no split-off energy is given.", "The remaining notes are on the crystal's structure and ground state.", "Learned potentials relaxed some other structures of this formula and put them higher, and DFT didn't calculate them, so one may still be lower.", "The ground state's band edges weren't searched for again with spin–orbit coupling, so its gap with that may be too wide."]}, "run_times": {"this_property": ["r²SCAN single point (32 atoms, 12 k-points): 25 s on 4 vCPUs (Intel Xeon).", "r²SCAN single point (32 atoms, 36 k-points): 16 s on 16 vCPUs (Intel Xeon).", "r²SCAN single point with band energies, 5 runs (32 atoms, 12 k-points): from 14 s (bands at 15 k-points) to 42 s (bands at 44 k-points) on 16 vCPUs (AMD EPYC), summing to 2.0 min.", "r²SCAN+SOC single point with band energies (32 atoms, 12 k-points, with a search for the band edges over many further k-points): 35 s on 16 vCPUs (AMD EPYC).", "Together these used 48 vCPU-minutes."]}}